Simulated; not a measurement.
{"formula": "La2Au3InGe4", "space_group": "P-4m2", "property": "Mössbauer parameters", "of": {"nucleus": "197Au"}, "method": {"name": "r²SCAN", "program": "dft", "known_error": "Those of linear gold(I) were 11 to 38% too small, and those of square-planar gold(III) up to 1.9 mm/s off, most of all where the measured one is near zero."}, "notes": ["Spin–orbit coupling is left out, which can move the gradients at and beside Au and In. In our tests it moved some heavy elements' by next to nothing, and Bi's in Bi₂Se₃ by over half.", "The line was fitted to shifts from −1.47 to +2.45 mm/s, so one outside that range may be further off."], "caution": "Some of these results are doubtful; see the notes after them.", "structure": {"cell": {"a": 4.541, "c": 10.577}, "sites": [["La", "2g", 0, 0.5, 0.2614], ["Au", "1a", 0, 0, 0], ["Au", "2g", 0, 0.5, 0.6213], ["In", "1b", 0.5, 0.5, 0], ["Ge", "1c", 0.5, 0.5, 0.5], ["Ge", "1d", 0, 0, 0.5], ["Ge", "2g", 0, 0.5, 0.857]], "relaxed_in": "r²SCAN", "starting_structure": "a calculated one from the Alexandria database"}, "values": {"sites": {"Au1": {"isomer_shift_mm_per_s": null, "quadrupole_splitting_mm_per_s": -1.16, "Vzz_1e21_V_per_m2": -10.9, "asymmetry": 0, "Vzz_axis": "along c"}, "Au2": {"isomer_shift_mm_per_s": null, "quadrupole_splitting_mm_per_s": 0.23, "Vzz_1e21_V_per_m2": 2.09, "asymmetry": 0.39, "Vzz_axis": "at right angles to c"}}}, "ground_state": {"method": "r²SCAN", "program": "dft", "energy_above_hull_meV_per_atom": 71, "magnetic_order": "none"}, "notes_on_the_results": {"notes": ["The parameters are for atoms at rest. Velocities are for the γ ray of 77.3 keV. The splitting has the sign of eQVzz, for the ground level's tabulated quadrupole moment Q of +547 mb (Stone, IAEA, INDC(NDS)-0833, 2021). A site's number counts its element's sites in the structure's order.", "At Au1 the isomer shift comes out as +2.08 mm/s.", "At Au2 the isomer shift comes out as +3.37 mm/s.", "At Au2, a coarser mesh of k-points changes the quadrupole splitting by 0.04 mm/s.", "By Löwdin's projections in the DFT code, Au1's d orbitals hold 9.62 electrons, and dxy + dx²−y² − (dxz + dyz)/2 − dz² is +0.01, with z along the axis of Vzz; Au2's d orbitals hold 9.51 electrons, and dxy + dx²−y² − (dxz + dyz)/2 − dz² is 0.00, with z along the axis of Vzz. These counts move charge from anions to cations, so they compare only between sites with like neighbours, and to about 0.03 electron. A positive imbalance makes Vzz more positive, but uneven p orbitals, which aren't counted, often outweigh it.", "The isomer shift is against a source in Pt, from the density at the nucleus by a straight line that is fitted to the measured shifts of 12 sites. It misses those by nearly a fifth of their range, so the shift isn't given as a value."]}, "run_times": {"this_property": ["r²SCAN single point with electric field gradients (10 atoms, 1,800 k-points): 4.1 min on 4 vCPUs (Intel Xeon).", "r²SCAN single point with electric field gradients on a coarser k-mesh as a check (10 atoms, 800 k-points): 60 s on 4 vCPUs (Intel Xeon).", "r²SCAN single point (10 atoms, 384 k-points): 39 s on 4 vCPUs (AMD EPYC).", "Together these used 23 vCPU-minutes."]}}